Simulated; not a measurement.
{"material": "MoSeS on MoTe₂", "family": "stacked monolayers of transition-metal dichalcogenides", "design": {"first": "MoTe2", "second": "MoSeS"}, "what": "The band offsets of one monolayer on another. The barrier for an electron is the second sheet's conduction edge less the first's, and for a hole the first's valence edge less the second's. Where a sheet's two faces are of different elements, the one named last faces the other sheet. A polar sheet's free structure may be given either way up. No sheet's stability was tested. Structures are Cartesian, in Å.", "method": "Each free sheet is relaxed in r²SCAN+rVV10 within its structure type, after a rough relaxation in PBEsol. Its band edges against the vacuum are HSE06's, with r²SCAN's shift by spin–orbit coupling. A slightly strained common cell, relaxed in r²SCAN+rVV10, adds the dipole that joining makes. It stands for a twisted or incommensurate stack, on which the spacing and binding depend. The sheets' mixing of states and screening of each other are left out, as are excitons, and an alloy is one ordered cell. All is in VASP, without spin polarisation.", "check_against_measurements": {"summary": "Five measured barriers for electrons, all between dichalcogenides of Mo, W or Pt, were missed by 0.07 eV on average, and the difference between two that share a sheet by 0.13 eV, against 0.29 for predicting no change. Three are differences of excitons' energies that neglect their binding, so are probably too small (Baranowski 2017, Catanzaro 2023, Zhao 2024), one is converted from a valence offset (Li 2021, with Goryca 2019's gaps), and the only one from tunnelling spectra was missed by 0.26 eV (Zhang 2025). No polar sheet, no sheet of Zr, Hf or Pd, and no gap or binding energy was checked.", "properties": {"barrier for electrons": {"bar": "missed, with only five measured junctions and four independent changes, where it asks for six of each (their error in a change was 0.13 eV, against 0.29 for predicting none)", "least_change_taken_as_resolved": "0.3 eV"}}, "failed": {"barrier for holes": "an error in a change of 1.12 eV, against a bar of 0.35 and 1.07 for predicting no change, mostly through three doubtful measurements among nine"}}, "first": {"name": "MoTe2", "formula": "MoTe2", "structure_type": "trigonal prisms, like MoS₂", "edges_against_the_facing_vacuum_eV": {"r2SCAN": {"valence": -5.036, "conduction": -3.867}, "HSE06": {"valence": -5.216, "conduction": -3.713}, "HSE06_with_spin_orbit_shift": {"valence": -5.084, "conduction": -3.716}}, "edges_in_this_cell's_zone": ["K", "K"], "gap_eV": 1.367, "least_direct_gap_eV": 1.367, "vacuum_rise_from_far_to_facing_side_eV": 0.0, "before_relaxing": {"symbols": ["Te", "Mo", "Te"], "cell": [[3.5894, 0.0, 0.0], [-1.7947, 3.108512, 0.0], [0.0, 0.0, 17.58497]], "positions": [[0.0, 2.072341, 7.0], [0.0, 0.0, 8.792485], [0.0, 2.072341, 10.58497]]}, "relaxed": {"symbols": ["Te", "Mo", "Te"], "cell": [[3.542262, 0.0, 0.0], [-1.771131, 3.067689, 0.0], [0.0, 0.0, 17.591053]], "positions": [[-0.0, 2.045126, 7.0], [-0.0, 0.0, 8.795526], [-0.0, 2.045126, 10.591053]]}}, "second": {"name": "MoSeS", "formula": "MoSeS", "structure_type": "trigonal prisms, like MoS₂", "edges_against_the_facing_vacuum_eV": {"r2SCAN": {"valence": -6.197, "conduction": -4.538}, "HSE06": {"valence": -6.444, "conduction": -4.41}, "HSE06_with_spin_orbit_shift": {"valence": -6.354, "conduction": -4.416}}, "edges_in_this_cell's_zone": ["K", "K"], "gap_eV": 1.938, "least_direct_gap_eV": 1.938, "vacuum_rise_from_far_to_facing_side_eV": 0.748, "before_relaxing": {"symbols": ["S", "Mo", "Se"], "cell": [[3.1571, 0.0, 0.0], [-1.57855, 2.734129, 0.0], [0.0, 0.0, 17.374148]], "positions": [[-0.0, 1.822753, 7.0], [0.0, 0.0, 8.576602], [-0.0, 1.822753, 10.374148]]}, "relaxed": {"symbols": ["S", "Mo", "Se"], "cell": [[3.239897, 0.0, 0.0], [-1.619949, 2.805833, 0.0], [0.0, 0.0, 17.215508]], "positions": [[-0.0, 1.870555, 7.0], [-0.0, 0.0, 8.522285], [-0.0, 1.870555, 10.215508]]}}, "alignment": "type II, with electrons in MoSeS and holes in MoTe₂, 0.80 eV apart", "barriers_from_first_into_second_eV": {"electron": -0.571, "hole": 1.142}, "stack": {"principal_strains": [[0.0187, 0.0187], [-0.0177, -0.0177]], "spacing_A": 3.619, "rigid_binding_meV_per_A2": 17.44, "rise_of_second_sheet_by_the_dipole_eV": 0.128, "before_relaxing": {"symbols": ["Te", "Mo", "Te", "Te", "Mo", "Te", "Te", "Mo", "Te", "Te", "Mo", "Te", "Te", "Mo", "Te", "Te", "Mo", "Te", "Te", "Mo", "Te", "S", "Mo", "Se", "S", "Mo", "Se", "S", "Mo", "Se", "S", "Mo", "Se", "S", "Mo", "Se", "S", "Mo", "Se", "S", "Mo", "Se", "S", "Mo", "Se", "S", "Mo", "Se"], "cell": [[9.547401, 0.0, 0.0], [4.773701, 8.268291, 0.0], [0.0, 0.0, 24.298561]], "positions": [[9.547402, 5.512194, 7.0], [11.593274, 5.905922, 8.795526], [9.547402, 5.512194, 10.591053], [6.819573, 3.149825, 7.0], [8.865444, 3.543553, 8.795526], [6.819573, 3.149825, 10.591053], [4.091744, 0.787456, 7.0], [6.137615, 1.181184, 8.795526], [4.091744, 0.787456, 10.591053], [6.137616, 6.693379, 7.0], [8.183487, 7.087107, 8.795526], [6.137616, 6.693379, 10.591053], [3.409787, 4.33101, 7.0], [5.455658, 4.724738, 8.795526], [3.409787, 4.33101, 10.591053], [10.229359, 1.968641, 7.0], [2.727829, 2.362369, 8.795526], [10.229359, 1.968641, 10.591053], [12.275231, 7.874563, 7.0], [0.0, 0.0, 8.795526], [12.275231, 7.874563, 10.591053], [5.083701, 4.763495, 14.083053], [3.492468, 5.682194, 15.605338], [5.083701, 4.763495, 17.298561], [8.266168, 4.763495, 14.083053], [6.674935, 5.682194, 15.605338], [8.266168, 4.763495, 17.298561], [11.448635, 4.763495, 14.083053], [9.857402, 5.682194, 15.605338], [11.448635, 4.763495, 17.298561], [3.492467, 2.007398, 14.083053], [1.901234, 2.926097, 15.605338], [3.492467, 2.007398, 17.298561], [6.674934, 2.007398, 14.083053], [5.083701, 2.926097, 15.605338], [6.674934, 2.007398, 17.298561], [9.857401, 2.007398, 14.083053], [8.266168, 2.926097, 15.605338], [9.857401, 2.007398, 17.298561], [6.674934, 7.519592, 14.083053], [0.31, 0.17, 15.605338], [6.674934, 7.519592, 17.298561], [9.857402, 7.519592, 14.083053], [3.492467, 0.17, 15.605338], [9.857402, 7.519592, 17.298561], [13.039869, 7.519592, 14.083053], [6.674934, 0.17, 15.605338], [13.039869, 7.519592, 17.298561]]}, "relaxed": {"symbols": ["Te", "Mo", "Te", "Te", "Mo", "Te", "Te", "Mo", "Te", "Te", "Mo", "Te", "Te", "Mo", "Te", "Te", "Mo", "Te", "Te", "Mo", "Te", "S", "Mo", "Se", "S", "Mo", "Se", "S", "Mo", "Se", "S", "Mo", "Se", "S", "Mo", "Se", "S", "Mo", "Se", "S", "Mo", "Se", "S", "Mo", "Se", "S", "Mo", "Se"], "cell": [[9.547401, 0.0, 0.0], [4.773701, 8.268291, 0.0], [0.0, 0.0, 24.425477]], "positions": [[9.547434, 5.512257, 7.000737], [11.593145, 5.905217, 8.773825], [9.549783, 5.513098, 10.551171], [6.820073, 3.149861, 7.0], [8.865486, 3.545072, 8.773494], [6.818814, 3.154175, 10.548567], [4.091829, 0.78695, 7.000273], [6.136757, 1.182421, 8.772891], [4.09227, 0.786259, 10.550123], [6.137827, 6.693714, 7.000256], [8.183803, 7.086502, 8.774573], [6.134798, 6.687851, 10.547115], [3.409455, 4.33106, 7.000001], [5.454944, 4.724152, 8.77141], [3.411841, 4.329902, 10.550758], [10.229163, 1.968571, 7.000108], [2.730038, 2.362328, 8.772218], [10.233504, 1.968553, 10.540839], [12.275223, 7.874366, 7.000329], [-0.000573, -0.00109, 8.773018], [12.269995, 7.876968, 10.545688], [5.085757, 4.762872, 14.161294], [3.493101, 5.68061, 15.708102], [5.083383, 4.763996, 17.422805], [8.263939, 4.762536, 14.163482], [6.675065, 5.682991, 15.707938], [8.266414, 4.764263, 17.423273], [11.446017, 4.76511, 14.163211], [9.856254, 5.682078, 15.70778], [11.448077, 4.76385, 17.42294], [3.490784, 2.010365, 14.16455], [1.900637, 2.92742, 15.709608], [3.492176, 2.007678, 17.423011], [6.673619, 2.003218, 14.166213], [5.083612, 2.926086, 15.707674], [6.674574, 2.006473, 17.424102], [9.854538, 2.007435, 14.177083], [8.263987, 2.92592, 15.710748], [9.857369, 2.007678, 17.425477], [6.677758, 7.524576, 14.169304], [0.311029, 0.169994, 15.712583], [6.675605, 7.519953, 17.42412], [9.858723, 7.51838, 14.16187], [3.49406, 0.171613, 15.708736], [9.857537, 7.519034, 17.423036], [13.044243, 7.517691, 14.171843], [6.675412, 0.16821, 15.709369], [13.039787, 7.518575, 17.424305]]}}, "run_times": ["r²SCAN+rVV10 relaxation of a free sheet in VASP, on 9×9 k-points (3 atoms): 271 s on 16 vCPUs (Intel Xeon).", "r²SCAN and HSE06 bands of a free sheet in VASP, on 18×18 k-points, 2 runs (3 atoms): 262 to 279 s each on 16 vCPUs (Intel Xeon).", "r²SCAN bands of a free sheet with spin–orbit coupling in VASP, on 36×36 k-points, 2 runs (3 atoms): 435 to 440 s each on 16 vCPUs (Intel Xeon).", "r²SCAN+rVV10 relaxation of a free sheet in VASP, on 10×10 k-points (3 atoms): 259 s on 16 vCPUs (AMD EPYC).", "r²SCAN+rVV10 search for the stack's spacing in VASP, on 3×3 k-points, 2 runs (48 atoms): 1,366 to 2,512 s each on 16 vCPUs (AMD EPYC).", "r²SCAN+rVV10 relaxation of the stack in VASP, on 3×3 k-points (48 atoms): 1,812 s on 16 vCPUs (AMD EPYC).", "r²SCAN+rVV10 energy and dipole of the stack in VASP, on 3×3 k-points (48 atoms): 879 s on 16 vCPUs (AMD EPYC).", "r²SCAN+rVV10 energy and dipole of the stack's lower sheet in VASP, on 3×3 k-points (21 atoms): 486 s on 16 vCPUs (AMD EPYC).", "r²SCAN+rVV10 energy and dipole of the stack's upper sheet in VASP, on 3×3 k-points (27 atoms): 439 s on 16 vCPUs (AMD EPYC)."]}